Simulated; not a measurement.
{"formula": "LiYCu2P2", "space_group": "P-3m1", "property": "plasma frequency and Fermi velocity", "method": {"name": "r²SCAN", "program": "The DFT code and BoltzTraP2 26.3.1", "known_error": "In our tests on 28 metals, its plasma frequencies missed the measured ones by 13% in the median and were mostly too high, most of all in the magnets Fe and FeSn, at 1.7 and 2.6 times the measured."}, "notes": ["BoltzTraP2 interpolated the bands from 712 irreducible k-points. The sums over the Fermi surface are at 300 K, without spin–orbit coupling. The plasma frequency is Drude's, unscreened. All electrons are taken to have one mean free path λ, which isn't calculated. Correlations that make electrons heavier are left out."], "values": {"plasma_frequency_eV": 1.84, "rms_fermi_velocity_1e5_m_per_s": 6.11, "resistivity_times_mean_free_path_1e-16_ohm_m2": 91.7, "lowest_plasma_frequency_eV": 1.79, "highest_plasma_frequency_eV": 1.93, "resistivity_times_mean_free_path_along_best_axis_1e-16_ohm_m2": 86.2, "resistivity_times_mean_free_path_along_worst_axis_1e-16_ohm_m2": 94.7}, "structure": {"cell": {"a": 3.964, "c": 6.599}, "sites": [["Li", "1a", 0, 0, 0], ["Y", "1b", 0, 0, 0.5], ["Cu", "2d", "1/3", "2/3", 0.1689], ["P", "2d", "1/3", "2/3", 0.7634]], "relaxed_in": "r²SCAN", "starting_structure": "a calculated one from the Materials Project"}, "ground_state": {"method": "r²SCAN", "program": "dft", "energy_above_hull_meV_per_atom": 0, "magnetic_order": "none"}, "notes_on_the_results": {"notes": ["The plasma frequency is 1.79 eV in the ab plane and 1.93 along c, with a root mean square of 1.84. On their own k-mesh, these sums have 0.052 states per eV and atom at the Fermi level.", "The resistivity times λ is 94.7 × 10⁻¹⁶ Ω m² in the ab plane and 86.2 along c, with a harmonic mean of 91.7."]}, "run_times": {"this_property": ["r²SCAN single point with band energies, 4 runs (6 atoms, 576 k-points): from 15 s (bands at 320 k-points) to 21 s (bands at 294 k-points) on 4 vCPUs, summing to 70 s.", "r²SCAN single point with band energies (6 atoms, 576 k-points, bands at 712 k-points): 8 s on 16 vCPUs (AMD EPYC).", "BoltzTraP2, band interpolation and Boltzmann transport, 3 runs (6 atoms, 4 bands): from 5 s (101 irreducible k-points) to 6 s (712 irreducible k-points) on 4 vCPUs (AMD EPYC), summing to 17 s.", "Together these used 7.9 vCPU-minutes."]}}